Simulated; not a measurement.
{"formula": "Rb4KCd3F12", "space_group": "Im-3m", "property": "relaxed structure and formation energy", "method": {"name": "r²SCAN", "program": "dft", "known_error": "On oxides and halides in our tests, it missed measured formation enthalpies by 0.07 eV per atom and volumes by 1% on average. Its competing phases and elements may have used any of our builds. Put on one zero, their energies agreed within 0.13 meV per atom in nine of ten, but about one magnetic run in fifty ended in another state."}, "notes": ["A learned potential took the relaxation's first steps, and DFT finished it. No distortion of lower symmetry was looked for, except any that an order of spins or orbitals brings, so the crystal may be unstable against one.", "The hull is built from a list of measured and predicted phases of these elements, in the same method. Most of those were relaxed by a learned potential and then loosely by DFT, which in a few left the potential's cell as it was.", "The states at the Fermi level are averaged over about 0.1 eV.", "A label such as F1 counts that element's sites, in the structure's order.", "The formation energy is relative to bcc Rb, bcc K, hcp Cd and F₂ molecules.", "Our list of phases has no other structure of this formula, so none was compared.", "Without a U, r²SCAN can turn an insulating oxide or halide with moments into a metal.", "r²SCAN can give a metal moments that are too large, or that the real one lacks, and can choose the wrong order."], "caution": "Some of these results are doubtful; see the notes after them.", "values": {"formation_energy_eV_per_atom": -2.616, "energy_above_hull_meV_per_atom": 16, "cohesive_energy_eV_per_atom": 3.5, "band_gap_eV": 0.0, "states_at_fermi_level_per_eV_per_atom": 0.29, "unenhanced_sommerfeld_coefficient_mJ_per_K2_per_mol_of_atoms": 0.68, "density_g_per_cm3": 4.35, "volume_Å3_per_atom": 18.07, "magnetic_order": "ferromagnetic", "kind_of_order_is_decided_in_this_method": false, "net_moment_μB_per_formula_unit": 1.0, "dimensions_of_bonding": 3, "is_polar": false, "nearest_neighbours_Å": {"Cd–F": 2.07, "K–F": 2.42, "Rb–F": 3.17}, "neighbours": {"Rb": "12 F (6 at 3.17 and 6 at 3.18 Å) [RbF₁₂ cuboctahedron]", "K": "6 F at 2.42 Å [KF₆ octahedron]", "Cd": "6 F (2 at 2.07 and 4 at 2.24 Å) [CdF₆ octahedron]", "F1": "2 Cd at 2.24 Å (180° apart) and 4 Rb at 3.17 Å", "F2": "1 Cd at 2.07 Å, 1 K at 2.42 Å and 4 Rb at 3.18 Å"}, "shortest_distances_of_other_pairs_Å": {"Rb–K": 3.89, "Rb–Cd": 3.89}, "lowest_mixture_of_other_formulas": [{"formula": "RbCdF3", "space_group": "Pm-3m", "share_of_atoms": 0.75, "formation_energy_eV_per_atom": -2.712, "structure_is_from": "the Materials Project"}, {"formula": "RbF2", "space_group": "I4/mmm", "share_of_atoms": 0.15, "formation_energy_eV_per_atom": -2.038, "structure_is_from": "Alexandria"}, {"formula": "KF", "space_group": "Fm-3m", "share_of_atoms": 0.1, "formation_energy_eV_per_atom": -2.929, "structure_is_from": "the Materials Project"}], "energy_above_that_mixture_meV_per_atom": 16}, "structure": {"cell": {"a": 8.975}, "sites": [["Rb", "8c", 0.25, 0.25, 0.25], ["K", "2a", 0, 0, 0], ["Cd", "6b", 0, 0.5, 0.5], ["F", "12d", 0.25, 0, 0.5], ["F", "12e", 0.2692, 0, 0]], "relaxed_in": "r²SCAN", "before_relaxation": {"source": "a calculated one from the Alexandria database", "space_group": "Im-3m", "cell": {"a": 9.159}, "sites": [["Rb", "8c", 0.25, 0.25, 0.25], ["K", "2a", 0, 0, 0], ["Cd", "6b", 0, 0.5, 0.5], ["F", "12d", 0.25, 0, 0.5], ["F", "12e", 0.2693, 0, 0]]}}, "notes_on_the_results": {"notes": ["A rougher run with slight opposed spins ended close enough in energy to parallel spins that those may not be the lowest, so the kind of order isn't decided.", "Through its 6 F, Cd shares corners with 4 Cd (Cd–F–Cd 180°). That count leaves out Rb and K.", "Its Fermi level lies about 0.2 eV below a gap of about 4.8 eV, with 1 hole between them for every 20 atoms. A functional without exact exchange, or a high symmetry, can spread out a carrier that the real crystal traps."]}, "run_times": {"relaxation_and_ground_state": ["The learned potential PET-MAD, first guess at the structure, which DFT may not use (20 atoms): 13 s on 4 vCPUs (AMD EPYC).", "r²SCAN single point, 6 runs (20 atoms): from 14 s (5×5×5 k-mesh, light settings) to 34 s (5×5×5 k-mesh, spin-polarised, light settings) on 4 vCPUs (Intel Xeon), summing to 2.5 min.", "r²SCAN single point, 4 runs (spin-polarised): from 9 s (20 atoms, 5×5×5 k-mesh, light settings) to 25 s (40 atoms, 54 k-points, light settings) on 16 vCPUs (Intel Xeon), summing to 73 s.", "r²SCAN relaxation (20 atoms, 5×5×5 k-mesh, spin-polarised, 4 steps): 20 s on 16 vCPUs (Intel Xeon).", "r²SCAN single point with band energies, 2 runs (20 atoms, 7×7×7 k-mesh, spin-polarised): 18 s (bands at 47 k-points) and 27 s (bands at 16 k-points) on 16 vCPUs (Intel Xeon).", "Together these used 48 vCPU-minutes."]}}